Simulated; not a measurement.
{"formula": "Mg2IrPt", "space_group": "Fm-3m", "property": "orbital make-up of the electronic states", "method": {"name": "r²SCAN, with Löwdin's projections of the states", "program": "our DFT code", "known_error": "In our tests on 61 crystals, our DFT code and VASP agreed within 0.05 eV on a centre and 1 point on a share nine times in ten, but another choice of orbitals often changes a share by 10 to 60% of itself, and typically moves a centre by 0.1 eV, or by 0.3 for an early metal's d and 0.7 for a metal's p."}, "notes": ["Our DFT code projects the states on free atoms' orbitals, made orthogonal by Löwdin's method, and our own script averages over energy, so counts and shares are approximate.", "A shell's centre is the mean energy of the middle 80% of its filled states, over all its element's atoms, and its marks are the means around their 10% and 90% points. Its count includes its share of the bonds, so a formally empty shell has one too.", "Energies are from the Fermi level, and states are counted down to −12 eV. A shell may have gaps between its marks, so its centre is a mean and needn't be a level. Weight in a distant band can pull a mark far out, and the centre too.", "Densities of states are of both spins, and are converged to about 5%, except beside narrow peaks and in dips. Those at the Fermi level are averaged over about 0.1 eV, so beside a steep edge they take in its tail.", "These states are calculated without spin–orbit coupling, which would split Ir 5d and Pt 5d."], "caution": "Some of these results are doubtful; see the notes after them.", "values": {"filled_shells": {"Ir 5d": {"electrons_per_atom": 8.6, "centre_eV": -2.0, "lower_mark_eV": -4.2, "upper_mark_eV": -0.9}, "Pt 5d": {"electrons_per_atom": 9.3, "centre_eV": -3.24, "lower_mark_eV": -4.5, "upper_mark_eV": -1.4}}, "states_at_the_fermi_level_per_eV_per_atom": 0.3, "mean_states_per_eV_per_atom_in_ranges_from_the_fermi_level": {"−1.5 to 0 eV": 0.91, "−0.3 to 0 eV": 0.34, "0 to 0.3 eV": 0.27, "0 to 1.5 eV": 0.25}, "shares_at_the_fermi_level_percent": {"Ir 5d": 39, "Pt 5d": 16, "the rest": 44}, "states_at_the_fermi_level_per_eV_per_atom_of_its_element": {"Ir 5d": 0.47, "Pt 5d": 0.19}}, "structure": {"cell": {"a": 6.207}, "sites": [["Mg", "8c", 0.25, 0.25, 0.25], ["Ir", "4a", 0, 0, 0], ["Pt", "4b", 0.5, 0.5, 0.5]], "relaxed_in": "r²SCAN", "starting_structure": "a calculated one from the Alexandria database"}, "ground_state": {"method": "r²SCAN", "program": "our DFT code", "energy_above_hull_meV_per_atom": 33, "magnetic_order": "none"}, "notes_on_the_results": {"notes": ["Within 1.5 eV of the Fermi level the density of states, per eV and atom and averaged over about 0.1 eV, is highest (2.06) at −1.45 eV. It stays above half of that from −1.93 to −0.93 eV, which reaches beyond those 1.5 eV. Within 1.5 eV of the Fermi level it is lowest (0.12) at +0.70 eV.", "The rest of the states lies in shells that aren't named, such as most elements' outer s, or in no orbital, as between the atoms. At the Fermi level it is so large that the named shells are a poor description. Most metals' empty p shells aren't projected on, so their neighbours' counts and shares take in part of that weight."]}, "run_times": {"this_property": ["Our DFT code, r²SCAN single point with density of states (4 atoms, 10×10×10 k-mesh, 18×18×18 k-mesh for the density of states): 7 s on 4 vCPUs (AMD EPYC)."]}}